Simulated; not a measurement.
{"formula": "K2NaYF6", "space_group": "Fm-3m", "property": "lattice thermal conductivity", "of": {"temperature_K": 300}, "method": {"name": "harmonic phonons by finite displacements in r²SCAN", "program": "Our DFT code for the forces and phonopy 4.13 for the interpolation, with our own scripts for the force constants and sums", "known_error": "In our tests of r²SCAN, 11 of 136 crystals with a measured structure had an imaginary mode, and in 7 crystals whose lowest mode was at 20i to 73i cm⁻¹, VASP's lay within 9 cm⁻¹ of it."}, "notes": ["The remaining notes are on the crystal's structure and ground state.", "The gap of a halide in r²SCAN is typically 25 to 35% too narrow, by our tests."], "caution": "Some of these results are doubtful; see the notes after them.", "values": {"conductivity_W_per_m_K": null}, "structure": {"cell": {"a": 8.727}, "sites": [["K", "8c", 0.25, 0.25, 0.25], ["Na", "4a", 0, 0, 0], ["Y", "4b", 0.5, 0.5, 0.5], ["F", "24e", 0.2536, 0, 0]], "relaxed_in": "r²SCAN", "starting_structure": "a calculated one from the Materials Project"}, "ground_state": {"method": "r²SCAN", "program": "our DFT code", "energy_above_hull_meV_per_atom": 50, "magnetic_order": "none"}, "notes_on_the_results": {"notes": ["No conductivity was calculated, since the Boltzmann equation needs every phonon to be real.", "There are imaginary modes at 8 of the 8 wavevectors that were calculated. The lowest calculated mode is 94i cm⁻¹ at Γ. It has 100% of its kinetic energy on F. F moves furthest. So the crystal would distort at 0 K, unless zero-point motion prevents it. Heat can make such a structure stable, which harmonic phonons can't show."]}, "run_times": {"this_property": ["Our DFT code, r²SCAN single point, 13 runs: from 6 s (10 atoms, 4×4×4 k-mesh) to 23 s (20 atoms, 32 k-points) on 4 vCPUs (AMD EPYC), summing to 3.7 min.", "Our DFT code, r²SCAN single point, 25 runs (40 atoms, 16 k-points): 10 to 18 s each on 16 vCPUs (AMD EPYC), summing to 5.9 min.", "Our DFT code, r²SCAN DFPT permittivity and Born charges with their ground state (10 atoms, 4×4×4 k-mesh, further k-points of its own for the field's response): 16 s on 4 vCPUs (AMD EPYC).", "phonopy, phonon spectrum and thermal properties from given force constants (10 atoms): 3 s on 4 vCPUs (AMD EPYC).", "phonopy, phonon density of states from given force constants (10 atoms): 5 s on 4 vCPUs (AMD EPYC).", "Together these used 1.8 vCPU-hours."]}}